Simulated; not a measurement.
{"formula": "C12H10CuIN4", "space_group": "P-1", "property": "relaxed structure and formation energy", "method": {"name": "r²SCAN+rVV10", "program": "dft", "known_error": "On molecular and organic crystals with hydrogen in our tests, none with a Hubbard U, it put 14 formation energies 0.1 eV per atom below their measured enthalpies, and made volumes 5% too small, on average. Its competing phases and elements may have used any of our builds. Put on one zero, their energies agreed within 0.13 meV per atom in nine of ten, but about one magnetic run in fifty ended in another state."}, "notes": ["The values with spin–orbit coupling rest on a further run, with no atom moved. All the others leave it out.", "The hull is built from a list of measured and predicted phases of these elements, in the same method. Most of those were relaxed by a learned potential and then loosely by DFT, which in a few left the potential's cell as it was.", "In our tests the cohesive energies of 22 transition metals missed by 0.4 eV per atom on average, and a compound carries its elements' errors in proportion.", "The formation energy leaves out zero-point energy, which matters with so much hydrogen.", "The cohesive energy is relative to free atoms, and not to free molecules.", "An organic compound can lie far above the hull and still keep, since its bonds change only over high barriers.", "The groups are judged by their atoms' distances, and leave out bonds to metals.", "A label such as C1 counts that element's sites, in the structure's order.", "The formation energy is relative to fcc Cu, graphite, N₂ molecules, H₂ molecules and solid I₂.", "Our list of phases has no other structure of this formula, so none was compared.", "r²SCAN binds monovalent Cu in halides too weakly against divalent Cu and the metal, by 0.3 to 0.5 eV for each Cu atom in our tests against measurement. So it makes the real CuCl, CuBr and CuI unstable, and halides with less Cu too stable.", "r²SCAN+rVV10 puts Cu's and Ag's filled d levels too high, so such a compound's gap is typically 0.6 to 1.1 eV too narrow, and can close."], "values": {"formation_energy_eV_per_atom": 0.0, "energy_above_hull_meV_per_atom": 216, "cohesive_energy_eV_per_atom": 5.02, "band_gap_eV": 2.14, "gap_is_direct": false, "least_direct_gap_eV": 2.15, "density_g_per_cm3": 2.13, "volume_Å3_per_atom": 11.13, "magnetic_order": "none", "formation_energy_with_spin_orbit_eV_per_atom": 0.001, "band_gap_with_spin_orbit_eV": 2.12, "least_direct_gap_with_spin_orbit_eV": 2.12, "covalent_groups_of_non_metals_per_formula_unit": {"C12H10N4": 1}, "dimensions_of_bonding": 0, "is_polar": false, "nearest_neighbours_Å": {"C–H": 1.08, "C–N": 1.32, "C–C": 1.36, "Cu–N": 1.9, "Cu–I": 2.64}, "neighbours": {"Cu": "2 N at 1.90 Å (138° apart) and 1 I at 2.64 Å [CuN₂I trigonal plane]", "C1, C2, C3 and C4": "1 H at 1.08 Å, 1 C at 1.36 Å and 1 N at 1.38 Å (C–C–N 106 to 110°)", "C5 and C6": "1 H at 1.08 Å and 2 N at 1.32 to 1.36 Å (N–C–N 111°)", "C7, C9, C11 and C12": "1 H at 1.08 Å and 2 C at 1.39 Å (C–C–C 119 to 122°)", "C8 and C10": "2 C at 1.39 Å and 1 N at 1.41 Å", "N1 and N2": "2 C at 1.32 to 1.38 Å (107° apart) and 1 Cu at 1.90 Å", "N3 and N4": "3 C at 1.36 to 1.41 Å", "H1, H2, H3, H4, H5, H6, H7, H8, H9 and H10": "1 C at 1.08 Å", "I": "1 Cu at 2.64 Å"}, "shortest_distances_of_other_pairs_Å": {"Cu–C": 2.86, "Cu–Cu": 3.26}, "lowest_mixture_of_other_formulas": [{"formula": "C", "share_of_atoms": 0.402}, {"formula": "NH3", "space_group": "P2_13", "share_of_atoms": 0.214, "formation_energy_eV_per_atom": -0.365, "structure_is_from": "the Materials Project"}, {"formula": "NH4I", "space_group": "P4/nmm", "share_of_atoms": 0.214, "formation_energy_eV_per_atom": -0.499, "structure_is_from": "the Materials Project"}, {"formula": "C3H6N6", "space_group": "P2_1/c", "share_of_atoms": 0.134, "formation_energy_eV_per_atom": -0.23}, {"formula": "Cu", "share_of_atoms": 0.036}], "energy_above_that_mixture_meV_per_atom": 216}, "structure": {"cell": {"a": 7.8, "b": 9.56, "c": 9.961, "alpha": 105.58, "beta": 104.29, "gamma": 110.02}, "sites": [["Cu", "2i", 0.0863, 0.1601, 0.1528], ["C", "2i", 0.0835, 0.3485, 0.9608], ["C", "2i", 0.1437, 0.0369, 0.396], ["C", "2i", 0.1743, 0.3933, 0.8684], ["C", "2i", 0.2125, 0.9332, 0.4317], ["C", "2i", 0.2777, 0.973, 0.238], ["C", "2i", 0.2872, 0.2421, 0.9599], ["C", "2i", 0.3216, 0.6596, 0.3724], ["C", "2i", 0.3738, 0.7776, 0.3138], ["C", "2i", 0.4008, 0.5492, 0.3537], ["C", "2i", 0.4272, 0.3307, 0.7846], ["C", "2i", 0.4724, 0.447, 0.7232], ["C", "2i", 0.5007, 0.2164, 0.7643], ["N", "2i", 0.1547, 0.2542, 0.0168], ["N", "2i", 0.1836, 0.0598, 0.2743], ["N", "2i", 0.2987, 0.8937, 0.331], ["N", "2i", 0.304, 0.3244, 0.8681], ["H", "2i", 0.0297, 0.6257, 0.01], ["H", "2i", 0.0716, 0.0991, 0.4494], ["H", "2i", 0.1586, 0.4663, 0.8047], ["H", "2i", 0.2147, 0.8891, 0.5209], ["H", "2i", 0.2204, 0.6521, 0.4306], ["H", "2i", 0.3232, 0.959, 0.1433], ["H", "2i", 0.3747, 0.1794, 0.9847], ["H", "2i", 0.3581, 0.455, 0.3965], ["H", "2i", 0.4157, 0.5366, 0.7387], ["H", "2i", 0.453, 0.1187, 0.802], ["I", "2i", 0.206, 0.7897, 0.7903]], "relaxed_in": "r²SCAN+rVV10", "before_relaxation": {"source": "a measured one from the Crystallography Open Database", "space_group": "P-1", "cell": {"a": 7.797, "b": 9.694, "c": 10.14, "alpha": 102.92, "beta": 103.97, "gamma": 109.24}, "sites": [["Cu", "2i", 0.0778, 0.1679, 0.1626], ["C", "2i", 0.0839, 0.3481, 0.9608], ["C", "2i", 0.1559, 0.0369, 0.4002], ["C", "2i", 0.1731, 0.3902, 0.8698], ["C", "2i", 0.2236, 0.9345, 0.432], ["C", "2i", 0.271, 0.9708, 0.2369], ["C", "2i", 0.2835, 0.2403, 0.9629], ["C", "2i", 0.3223, 0.6586, 0.3669], ["C", "2i", 0.3753, 0.777, 0.3103], ["C", "2i", 0.4004, 0.5498, 0.3474], ["C", "2i", 0.427, 0.3273, 0.7867], ["C", "2i", 0.4752, 0.4455, 0.7286], ["C", "2i", 0.4995, 0.2152, 0.7661], ["N", "2i", 0.1539, 0.2543, 0.0199], ["N", "2i", 0.1847, 0.0597, 0.2762], ["N", "2i", 0.2991, 0.892, 0.3281], ["N", "2i", 0.3019, 0.3205, 0.8696], ["H", "2i", 0.0113, 0.6222, 0.0189], ["H", "2i", 0.098, 0.0857, 0.4535], ["H", "2i", 0.1525, 0.4539, 0.8171], ["H", "2i", 0.2205, 0.8987, 0.5095], ["H", "2i", 0.2362, 0.6524, 0.417], ["H", "2i", 0.3082, 0.963, 0.156], ["H", "2i", 0.3544, 0.1825, 0.9838], ["H", "2i", 0.3676, 0.4711, 0.3869], ["H", "2i", 0.4242, 0.5198, 0.7408], ["H", "2i", 0.4642, 0.135, 0.8035], ["I", "2i", 0.2161, 0.7889, 0.7911]]}}, "measured": ["Measured at 298 K: a = 7.797 Å, b = 9.694 Å, c = 10.140 Å, α = 102.92°, β = 103.97° and γ = 109.24° (Yuan et al., CrystEngComm, 2013; COD 7210957). The relaxed volume is 5.9% smaller. In the measured cell, the relaxed fractional coordinates put every atom but H within 0.16 Å of its measured place, and every H within 0.28 Å. A measured place of H is often rough, above all where it was found with X-rays, which hardly see H and put it too near the atom that it is bonded to."], "notes_on_the_results": {"notes": ["DFT reaches this structure both by itself and after a learned potential has taken the relaxation's first steps. No distortion of lower symmetry was looked for, except any that an order of spins or orbitals brings, so the crystal may be unstable against one.", "Its volume ends 6% smaller than in the measured structure from which it began. The calculation leaves out thermal and zero-point expansion.", "The strongest bonds, judged by their lengths, form separate Cu₂C₂₄N₈H₂₀I₂ groups, and the shortest contact between those is H–H at 2.23 Å. Between atoms other than H it is C–C at 3.06 Å.", "No moments survive from a start with parallel spins.", "The band gap is indirect, from the zone-boundary point k = (0.5, 0, −0.5) to a point near k = (−0.18, 0.06, 0.53). The least direct gap lies at a point near k = (−0.22, 0.03, 0.57). Here k is in the reciprocal axes of the conventional cell."]}, "run_times": {"relaxation_and_ground_state": ["The learned potential PET-MAD, first guess at the structure, which DFT may not use (56 atoms): 32 s on 4 vCPUs (Intel Xeon).", "r²SCAN+rVV10 single point, 3 runs (56 atoms): from 8 s (12 k-points) to 30 s (18 k-points, spin-polarised) on 16 vCPUs, summing to 48 s.", "r²SCAN+rVV10 relaxation, 5 runs (56 atoms): from 11 s (12 k-points, 2 steps) to 78 s (80 k-points, 2 steps) on 16 vCPUs, summing to 3.5 min.", "r²SCAN+rVV10 single point with band energies, 3 runs (56 atoms, 18 k-points): from 22 s (bands at 82 k-points) to 44 s (bands at 53 k-points) on 16 vCPUs, summing to 1.7 min.", "r²SCAN+rVV10+SOC single point with band energies (56 atoms, 12 k-points, bands at 15 k-points): 31 s on 16 vCPUs (Intel Xeon).", "Together these used 1.8 vCPU-hours."]}}